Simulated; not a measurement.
{"formula": "Y5ScCu4", "space_group": "P4/mmm", "property": "plasma frequency and Fermi velocity", "method": {"name": "r²SCAN", "program": "The DFT code and BoltzTraP2 26.3.1", "known_error": "In our tests on 28 metals, its plasma frequencies missed the measured ones by 13% in the median and were mostly too high, most of all in the magnets Fe and FeSn, at 1.7 and 2.6 times the measured."}, "notes": ["BoltzTraP2 interpolated the bands from 924 irreducible k-points. The sums over the Fermi surface are at 300 K, without spin–orbit coupling. The plasma frequency is Drude's, unscreened. All electrons are taken to have one mean free path λ, which isn't calculated. Correlations that make electrons heavier are left out.", "These are the figures of the magnetic order that is given, and can change much with that order.", "The remaining notes are on the crystal's structure and ground state.", "r²SCAN can give a metal moments that are too large, or that the real one lacks, and can choose the wrong order."], "caution": "The crystal's structure or ground state is in some doubt; see the notes after the results.", "values": {"plasma_frequency_eV": 3.39, "rms_fermi_velocity_1e5_m_per_s": 3.96, "resistivity_times_mean_free_path_1e-16_ohm_m2": 18.4, "lowest_plasma_frequency_eV": 1.2, "highest_plasma_frequency_eV": 4.07, "resistivity_times_mean_free_path_along_best_axis_1e-16_ohm_m2": 12.9, "resistivity_times_mean_free_path_along_worst_axis_1e-16_ohm_m2": 124}, "structure": {"cell": {"a": 3.462, "c": 18.822}, "sites": [["Y", "1a", 0, 0, 0], ["Y", "2g", 0, 0, 0.1843], ["Y", "2g", 0, 0, 0.3677], ["Sc", "1d", 0.5, 0.5, 0.5], ["Cu", "2h", 0.5, 0.5, 0.0912], ["Cu", "2h", 0.5, 0.5, 0.278]], "relaxed_in": "r²SCAN", "starting_structure": "a calculated one from the Alexandria database"}, "ground_state": {"method": "r²SCAN", "program": "dft", "energy_above_hull_meV_per_atom": 43, "magnetic_order": "antiferromagnetic", "kind_of_order_is_decided_in_this_method": false}, "notes_on_the_results": {"notes": ["The plasma frequency is 4.07 eV in the ab plane and 1.20 along c, with a root mean square of 3.39. On their own k-mesh, these sums have 0.63 states per eV and atom at the Fermi level.", "The resistivity times λ is 12.9 × 10⁻¹⁶ Ω m² in the ab plane and 124 along c, with a harmonic mean of 18.4.", "The remaining notes are on the crystal's structure and ground state.", "The magnetic order is undecided, since the lowest states are too close to rank with confidence."]}, "run_times": {"this_property": ["r²SCAN single point with band energies, 17 runs (20 atoms, 196 k-points, spin-polarised): from 56 s (bands at 36 k-points) to 2.6 min (bands at 231 k-points) on 16 vCPUs, summing to 32 min.", "BoltzTraP2, band interpolation and Boltzmann transport, 5 runs (20 atoms, 34 bands): from 4 s (36 irreducible k-points) to 16 s (924 irreducible k-points) on 4 vCPUs (AMD EPYC), summing to 40 s.", "Together these used 8.6 vCPU-hours."]}}